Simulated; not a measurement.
{"formula": "Ca[B(OH)4]2", "space_group": "P-1", "property": "Bader charges", "method": {"name": "r²SCAN+rVV10, with Bader's analysis of the density", "program": "our DFT code", "known_error": "In our tests on over 100 crystals, our DFT code's and VASP's mean charges of an element differed by 0.01 e in the median, and by about 0.3 e at most, in perchlorates, where our DFT code's match a calculation with all the electrons."}, "notes": ["Sites are numbered by element in the order of the structure's list, and are given only where an element's atoms differ by 0.05 e or more.", "A Bader charge is not an oxidation state: in a salt it's usually smaller, and in an alloy it also counts how the atoms share the space.", "Our own script averages the atoms' charges, and gives any maximum of the density on a bond between two like atoms of a non-metal or metalloid to those atoms.", "The remaining notes are on the crystal's structure and ground state.", "The gap in r²SCAN+rVV10 is typically 20 to 30% too narrow, by our tests."], "structure": {"cell": {"a": 5.625, "b": 7.656, "c": 7.851, "alpha": 64.62, "beta": 72.63, "gamma": 71.31}, "sites": [["Ca", "2i", 0.1526, 0.2331, 0.322], ["H", "2i", 0.0693, 0.7305, 0.9599], ["H", "2i", 0.1256, 0.7969, 0.2889], ["H", "2i", 0.1393, 0.3599, 0.7108], ["H", "2i", 0.3317, 0.4645, 0.45], ["H", "2i", 0.3733, 0.7915, 0.5758], ["H", "2i", 0.4111, 0.8466, 0.059], ["H", "2i", 0.4545, 0.3955, 0.0363], ["H", "2i", 0.4467, 0.0465, 0.7936], ["B", "2i", 0.1756, 0.9677, 0.7345], ["B", "2i", 0.4076, 0.4261, 0.7868], ["O", "2i", 0.0137, 0.139, 0.1183], ["O", "2i", 0.0608, 0.1815, 0.6642], ["O", "2i", 0.1947, 0.4788, 0.6891], ["O", "2i", 0.233, 0.9092, 0.5638], ["O", "2i", 0.3085, 0.4504, 0.9733], ["O", "2i", 0.4123, 0.9241, 0.8016], ["O", "2i", 0.4167, 0.4347, 0.3338], ["O", "2i", 0.4473, 0.7778, 0.1892]], "relaxed_in": "r²SCAN+rVV10", "starting_structure": "a calculated one from the Materials Project"}, "values": {"mean_charges_e": {"Ca": 1.66, "H": 0.62, "B": 2.43, "O": -1.43}, "charges_of_unlike_sites_e": {"H1": 0.6, "H2": 0.63, "H3": 0.63, "H4": 0.61, "H5": 0.62, "H6": 0.62, "H7": 0.58, "H8": 0.64, "O1": -1.41, "O2": -1.45, "O3": -1.45, "O4": -1.45, "O5": -1.4, "O6": -1.46, "O7": -1.42, "O8": -1.42}, "mean_basin_volumes_Å3": {"Ca": 11.6, "H": 1.7, "B": 1.2, "O": 14.3}}, "ground_state": {"method": "r²SCAN+rVV10", "program": "our DFT code", "energy_above_hull_meV_per_atom": 19, "magnetic_order": "none"}, "notes_on_the_results": {"notes": ["The remaining notes are on the crystal's structure and ground state.", "Another structure of this formula, one from the Materials Project in space group P-1 too but with its atoms arranged differently, lies 15 meV per atom below the crystal."]}, "run_times": {"this_property": ["Our DFT code, r²SCAN+rVV10 single point with Bader charges (38 atoms, 160 k-points): 22 s on 16 vCPUs (AMD EPYC)."]}}